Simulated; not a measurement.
{"formula": "TlAgF2", "space_group": "Amm2", "property": "effective masses", "method": {"name": "r²SCAN without spin–orbit coupling or phonons, as the bare bands' conductivity masses, averaged over each edge's carriers at 300 K", "program": "The DFT code and BoltzTraP2 26.3.1", "known_error": "In our tests against HSE06 with spin–orbit coupling, r²SCAN's mean masses were 8% off for the electrons of 12 semiconductors and 13% off for the holes of nine, which were mostly too light."}, "notes": ["A carrier's mass is the harmonic mean over directions.", "The distance to the next band is the least at one k-point, among the states within 0.1 eV of the edge.", "Spin–orbit coupling on its heavy atoms can change the masses markedly.", "Coordinates of k are in the reciprocal axes of the conventional cell.", "The remaining notes are on the crystal's structure and ground state.", "r²SCAN puts Cu's and Ag's filled d levels too high, so such a compound's gap is typically 1 to 2 eV too narrow, and can close."], "structure": {"cell": {"a": 3.459, "b": 3.673, "c": 10.587}, "sites": [["Tl", "2a", 0, 0, 0], ["Ag", "2b", 0.5, 0, 0.2193], ["F", "2a", 0, 0, 0.7783], ["F", "2b", 0.5, 0, 0.4371]], "relaxed_in": "r²SCAN", "starting_structure": "a calculated one from the Open Quantum Materials Database"}, "values": {"electron_mass_mₑ": 0.45, "electron_masses_by_direction_mₑ": {"along c": 0.26, "along a": 0.68, "along b": 0.73}, "electron_density_of_states_mass_mₑ": 0.5, "effective_density_of_conduction_states_at_300_K_per_cm3": 8.9e+18, "conduction_bottom_at": "zone-boundary point k = (0, 0, 1)", "distance_to_the_next_conduction_band_eV": "over 5", "hole_mass_mₑ": 1.4, "hole_masses_by_direction_mₑ": {"along a": 0.51, "along c": 9.7, "along b": 11}, "hole_density_of_states_mass_mₑ": 5.0, "effective_density_of_valence_states_at_300_K_per_cm3": 2.8e+20, "valence_top_at": "near k = (0.5, 0.13, 0)", "distance_to_the_next_valence_band_eV": 0.8}, "ground_state": {"method": "r²SCAN", "program": "dft", "energy_above_hull_meV_per_atom": 52, "magnetic_order": "none"}, "notes_on_the_results": {"notes": ["Electrons, whose edge lies at the zone-boundary point k = (0, 0, 1): 0.26 mₑ along c, 0.68 along a and 0.73 along b, with a harmonic mean of 0.45. Their density-of-states mass, with all bands and valleys, is 0.50 mₑ. At the edge's own wavevector, the next band lies 6.88 eV higher. Among the states within 0.1 eV of the edge, that vertical distance falls to about 6.60 eV."]}, "run_times": {"this_property": ["r²SCAN single point with band energies, 6 runs (4 atoms, 144 k-points): from 5 s (bands at 1 k-point) to 11 s (bands at 320 k-points) on 4 vCPUs (Intel Xeon), summing to 55 s.", "BoltzTraP2, band interpolation and Boltzmann transport (4 atoms, 2 bands, 650 irreducible k-points): 8 s on 4 vCPUs (Intel Xeon).", "Together these used 4.2 vCPU-minutes."]}}